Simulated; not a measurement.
{"formula": "Ba2RhPd3Bi4", "space_group": "P-4m2", "property": "relaxed structure and formation energy", "method": {"name": "r²SCAN+rVV10", "program": "dft"}, "notes": ["A learned potential took the relaxation's first steps, and DFT finished it. No distortion of lower symmetry was looked for, except any that an order of spins or orbitals brings, so the crystal may be unstable against one.", "The values with spin–orbit coupling rest on a further run, with no atom moved. All the others leave it out. In our tests on four compounds of Pb, formation energies lay 0.12 eV per atom below measured enthalpies on average without the coupling, and 0.03 below with it.", "The hull is built from a list of measured and predicted phases of these elements, in the same method. Most of those were relaxed by a learned potential and then loosely by DFT, which in a few left the potential's cell as it was.", "In our tests the cohesive energies of 22 transition metals missed by 0.4 eV per atom on average, and a compound carries its elements' errors in proportion.", "Without spin–orbit coupling, which lowers free atoms of Tl, Pb, Bi and Po, the cohesive energy is too high.", "The states at the Fermi level are averaged over about 0.1 eV.", "A label such as Pd1 counts that element's sites, in the structure's order.", "Our list of phases has no other structure of this formula, so none was compared."], "values": {"formation_energy_eV_per_atom": -0.645, "energy_above_hull_meV_per_atom": 19, "cohesive_energy_eV_per_atom": 4.02, "band_gap_eV": 0.0, "states_at_fermi_level_per_eV_per_atom": 0.59, "unenhanced_sommerfeld_coefficient_mJ_per_K2_per_mol_of_atoms": 1.38, "density_g_per_cm3": 9.87, "volume_Å3_per_atom": 25.78, "magnetic_order": "none", "formation_energy_with_spin_orbit_eV_per_atom": -0.607, "band_gap_with_spin_orbit_eV": 0.0, "states_at_fermi_level_with_spin_orbit_per_eV_per_atom": 0.57, "dimensions_of_bonding": 3, "is_polar": false, "nearest_neighbours_Å": {"Pd–Bi": 2.75, "Rh–Bi": 2.75, "Ba–Rh": 3.59}, "neighbours": {"Ba": "2 Rh at 3.59 Å, 6 Pd (2 at 3.59 and 4 at 3.72 Å) and 9 Bi (4 at 3.70, 4 at 3.71 and 1 at 3.92 Å)", "Rh": "4 Bi at 2.75 Å, 4 Pd at 3.44 Å and 4 Ba at 3.59 Å", "Pd1": "4 Bi at 2.75 Å, 4 Rh at 3.44 Å and 4 Ba at 3.59 Å", "Pd2": "5 Bi (1 at 2.77 and 4 at 2.81 Å) and 4 Ba at 3.72 Å", "Bi1 and Bi2": "4 Pd at 2.81 Å, 4 Bi at 3.44 Å and 4 Ba at 3.71 Å [distorted cuboctahedron]", "Bi3": "2 Rh at 2.75 Å, 3 Pd (2 at 2.75 and 1 at 2.77 Å) and 5 Ba (4 at 3.70 and 1 at 3.92 Å)"}, "lowest_mixture_of_other_formulas": [{"formula": "BaPd2Bi2", "space_group": "P2_1/m", "share_of_atoms": 0.75, "formation_energy_eV_per_atom": -0.706, "structure_is_from": "the Materials Project"}, {"formula": "BaRhBi2", "space_group": "Cmcm", "share_of_atoms": 0.2, "formation_energy_eV_per_atom": -0.675, "structure_is_from": "Alexandria"}, {"formula": "Rh", "share_of_atoms": 0.05}], "energy_above_that_mixture_meV_per_atom": 19}, "structure": {"cell": {"a": 4.867, "c": 10.883}, "sites": [["Ba", "2g", 0, 0.5, 0.2429], ["Rh", "1a", 0, 0, 0], ["Pd", "1b", 0.5, 0.5, 0], ["Pd", "2g", 0, 0.5, 0.6282], ["Bi", "1c", 0.5, 0.5, 0.5], ["Bi", "1d", 0, 0, 0.5], ["Bi", "2g", 0, 0.5, 0.8823]], "relaxed_in": "r²SCAN+rVV10", "before_relaxation": {"source": "a calculated one from the Alexandria database", "space_group": "P-4m2", "cell": {"a": 4.922, "c": 11.088}, "sites": [["Ba", "2g", 0, 0.5, 0.2407], ["Rh", "1a", 0, 0, 0], ["Pd", "1b", 0.5, 0.5, 0], ["Pd", "2g", 0, 0.5, 0.6296], ["Bi", "1c", 0.5, 0.5, 0.5], ["Bi", "1d", 0, 0, 0.5], ["Bi", "2g", 0, 0.5, 0.8825]]}}, "notes_on_the_results": {"notes": ["The formation energy is relative to bcc Ba, fcc Rh, fcc Pd (ferromagnetic in r²SCAN+rVV10, unlike the real metal; the moments lower that metal by about 10 meV per Pd atom) and rhombohedral Bi.", "No lower state came from starting with parallel or opposed spins."], "on_the_method": {"known_error": "On compounds with a large volume per atom in our tests, it missed measured formation enthalpies by 0.06 eV per atom and volumes by 1.7% on average. Its competing phases and elements may have used any of our builds. Put on one zero, their energies agreed within 0.13 meV per atom in nine of ten, but about one magnetic run in fifty ended in another state."}}, "run_times": {"relaxation_and_ground_state": ["The learned potential PET-MAD, first guess at the structure, which DFT may not use (10 atoms): 15 s on 4 vCPUs (AMD EPYC).", "r²SCAN+rVV10 single point, 7 runs (10 atoms): from 12 s (150 k-points, light settings) to 29 s (384 k-points) on 4 vCPUs (AMD EPYC), summing to 2.3 min.", "r²SCAN+rVV10 single point, 3 runs (20 atoms, spin-polarised, light settings): from 21 s (75 k-points) to 27 s (64 k-points) on 16 vCPUs (AMD EPYC), summing to 71 s.", "r²SCAN+rVV10 relaxation (10 atoms, 144 k-points, 5 steps): 11 s on 16 vCPUs (AMD EPYC).", "r²SCAN+rVV10 single point with band energies (10 atoms, 192 k-points, bands at 104 k-points): 21 s on 16 vCPUs (AMD EPYC).", "r²SCAN+rVV10 single point with density of states (10 atoms, 72 k-points, 576-point k-mesh for the density of states): 14 s on 16 vCPUs (AMD EPYC).", "r²SCAN+rVV10+SOC single point with density of states (10 atoms, 72 k-points, 576-point k-mesh for the density of states): 36 s on 16 vCPUs (AMD EPYC).", "Together these used 51 vCPU-minutes."]}}